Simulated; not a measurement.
{"formula": "PuRu3B2", "space_group": "P6/mmm", "property": "orbital make-up of the electronic states", "method": {"name": "r²SCAN, with Löwdin's projections of the states", "program": "our DFT code", "known_error": "In our tests on 61 crystals, our DFT code and VASP agreed within 0.05 eV on a centre and 1 point on a share nine times in ten, but another choice of orbitals often changes a share by 10 to 60% of itself, and typically moves a centre by 0.1 eV, or by 0.3 for an early metal's d and 0.7 for a metal's p."}, "notes": ["Our DFT code projects the states on free atoms' orbitals, made orthogonal by Löwdin's method, and our own script averages over energy, so counts and shares are approximate.", "A shell's centre is the mean energy of the middle 80% of its filled states, over all its element's atoms, and its marks are the means around their 10% and 90% points. Its count includes its share of the bonds, so a formally empty shell has one too.", "Energies are from the Fermi level, and states are counted down to −12 eV, or −17 for Pu 6d and B 2p. A shell may have gaps between its marks, so its centre is a mean and needn't be a level. Weight in a distant band can pull a mark far out, and the centre too.", "In reality the 5f states of Pu are much changed by spin–orbit coupling and by correlation, which are left out, so their figures are only a rough guide.", "Densities of states are of both spins, and are converged to about 5%, except beside narrow peaks and in dips. Those at the Fermi level are averaged over about 0.1 eV, so beside a steep edge they take in its tail.", "The rest of the states lies in shells that aren't named, such as most elements' outer s, or in no orbital, as between the atoms. Most metals' empty p shells aren't projected on, so their neighbours' counts and shares take in part of that weight.", "The d shell of Pu is wide enough to take in part of the neighbours' states, so its weight in the filled states and at the Fermi level can be too high.", "The remaining notes are on the crystal's structure and ground state.", "A partly filled 5f shell has several states in r²SCAN, and a calculation can end in one that is up to 0.1 eV per atom above the lowest, with another gap and another ranking of the magnetic orders. In our tests, r²SCAN's volumes for metals with moments on plutonium ran from 6% too small to 10% too large.", "The ground state's moments on plutonium are the spins alone, without the orbital moments that spin–orbit coupling brings. The real moments on plutonium, and their order, may be quite different, and in many such metals they vanish.", "DFT can miss strong correlation in the 5f bands of plutonium, so the real states at the Fermi level may be quite different.", "r²SCAN can give a metal moments that are too large, or that the real one lacks, and can choose the wrong order."], "values": {"filled_shells": {"Pu 6d": {"electrons_per_atom": 2.3, "centre_eV": -2.77, "lower_mark_eV": -6.9, "upper_mark_eV": -0.7}, "Pu 5f": {"electrons_per_atom": 5.3, "centre_eV": -1.01, "lower_mark_eV": -2.2, "upper_mark_eV": -0.2}, "Ru 4d": {"electrons_per_atom": 7.1, "centre_eV": -2.68, "lower_mark_eV": -5.8, "upper_mark_eV": -0.6}, "B 2p": {"electrons_per_atom": 2.3, "centre_eV": -3.84, "lower_mark_eV": -5.9, "upper_mark_eV": -1.2}}, "states_at_the_fermi_level_per_eV_per_atom": 0.89, "mean_states_per_eV_per_atom_in_ranges_from_the_fermi_level": {"−1.5 to 0 eV": 1.41, "−0.3 to 0 eV": 1.03, "0 to 0.3 eV": 0.81, "0 to 1.5 eV": 0.54}, "shares_at_the_fermi_level_percent": {"Ru 4d": 48, "Pu 5f": 38, "Pu 6d": 5, "B 2p": 5, "the rest": 3}, "states_at_the_fermi_level_per_eV_per_atom_of_its_element": {"Pu 6d": 0.29, "Pu 5f": 2.04, "Ru 4d": 0.86, "B 2p": 0.13}}, "structure": {"cell": {"a": 5.538, "c": 2.95}, "sites": [["Pu", "1a", 0, 0, 0], ["Ru", "3g", 0.5, 0, 0.5], ["B", "2c", "1/3", "2/3", 0]], "relaxed_in": "r²SCAN", "starting_structure": "a calculated one from the Materials Project"}, "ground_state": {"method": "r²SCAN", "program": "our DFT code", "energy_above_hull_meV_per_atom": 0, "magnetic_order": "ferromagnetic"}, "notes_on_the_results": {"notes": ["Within 1.5 eV of the Fermi level the density of states, per eV and atom and averaged over about 0.1 eV, is highest (2.20) at −1.00 eV. It stays above half of that from −1.73 to −0.73 eV, which reaches beyond those 1.5 eV. Within 1.5 eV of the Fermi level it is lowest (0.21) at +1.45 eV."]}, "run_times": {"this_property": ["Our DFT code, r²SCAN single point with density of states (6 atoms, 768 k-points, 4,312-point k-mesh for the density of states, spin-polarised): 22 s on 16 vCPUs (AMD EPYC)."]}}